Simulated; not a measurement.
{"subject": "3C-SiC with In on 3.7% of the Si sites (1.8×10²¹ cm⁻³)", "series": ["Dopants on 3.7% of the Si sites of 3C-SiC (1.8×10²¹ cm⁻³)", "In on Si in 3C-SiC"], "host": {"name": "3C-SiC", "space_group": "F-43m", "conventional_vectors_ang": {"a": [4.357, 0.0, 0.0], "b": [0.0, 0.0, 4.357], "c": [0.0, -4.357, 0.0]}, "about": "Its lattice was relaxed beforehand in our DFT code, with r²SCAN.", "conduction_edge_at": "X", "valence_edge_at": "Γ"}, "cell": {"about": "One neutral dopant in a periodic cell with the undoped lattice, so the dopants form an ordered array, all of them substitutional, with no pairs, clusters or compensating defects. It doesn't show whether so much can be dissolved, or how much of it would be active in a real sample. In particular, one neutral dopant can't form a negative DX centre by taking another's electron.", "formula": "Si26C27In", "nearest_dopants_apart_ang": 9.2, "vectors_ang": [[0.0, 6.535, 6.535], [6.535, 0.0, 6.535], [6.535, 6.535, 0.0]]}, "structure": {"method": "r²SCAN in VASP 6.6.1 (our patched build), on a k-mesh of 3×3×3, through Γ, with our own optimiser. PBEsol first relaxed 6 starts with no symmetry in a cell of 64 atoms: the dopant on its site, with its neighbours moved out or in, with a bond broken in either of two ways, and shaken. r²SCAN then relaxed the lowest few there, each with the symmetry that it nearly had, and the best once more with no symmetry and a bond stretched. The lowest, and up to three others that might be lower at this concentration, were then relaxed in this cell. A form with less symmetry is taken only if it's lower by about 0.03 eV. In r²SCAN, a dopant whose valence differs from the replaced atom's began with a moment, and unless one is given lost it, or was lower without it. A hybrid's own relaxation, which wasn't run, might trap a carrier that this leaves free.", "site": "Si site, beside 4 C", "point_group": "-43m", "keeps_the_site's_symmetry": true, "dopant's_move_ang": 0.0, "bonds_ang": ["C 2.110", "C 2.110", "C 2.110", "C 2.110"], "the_replaced_atom's_bonds_ang": ["C 1.887", "C 1.887", "C 1.887", "C 1.887"], "atoms_near_the_dopant_ang": ["In 0.000 0.000 0.000", "C 1.218 -1.218 -1.218", "C 1.218 1.218 1.218", "C -1.218 -1.218 1.218", "C -1.218 1.218 -1.218", "Si 2.195 2.195 0.006", "Si -2.195 -2.195 0.006", "Si 2.195 0.006 2.195", "Si -0.006 -2.195 2.195", "Si -2.195 0.006 -2.195", "Si -0.006 2.195 -2.195", "Si 0.006 2.195 2.195", "Si -2.195 -0.006 2.195", "Si -2.195 2.195 -0.006", "Si 0.006 -2.195 -2.195", "Si 2.195 -0.006 -2.195", "Si 2.195 -2.195 -0.006", "C 3.266 1.089 -1.089", "C -1.089 -3.266 -1.089", "C 3.266 -1.089 1.089", "C 1.089 -3.266 1.089", "C -1.089 -1.089 -3.266", "C 1.089 1.089 -3.266", "C 1.089 -1.089 3.266", "C 1.089 3.266 -1.089", "C -3.266 -1.089 -1.089", "C -1.089 1.089 3.266", "C -1.089 3.266 1.089", "C -3.266 1.089 1.089"]}, "lattice_strain": {"method": "r²SCAN in VASP 6.6.1 (our patched build): the doped cell's stress, less the undoped cell's and corrected for the plane waves' cutoff and the forces left on its atoms, over the host's stiffness. This is the strain that would free the cell, to first order, averaged over the dopant's orientations. It includes the free carriers' own effect. The bands below are at the undoped lattice, and the gap's further change is the undoped host's under this strain, in r²SCAN.", "known_error": "Against measured lattices, for 17 dopants in Si, Ge, diamond, GaAs, GaSb and two oxides, the median error in the strain over the dopants' density was 0.25 Å³, or 9%, with every sign right, which passed our check. In those oxides, Nb's in SrTiO₃ was 1% too large, and Sn's in In₂O₃ 37% too small. It has no layered host.", "mean_linear_strain_percent": 0.633, "linear_strain_over_the_dopants'_density_ang3": 3.53, "gap's_further_change_eV": 0.012}, "bands": {"method": "Each method is a self-consistent run in VASP 6.6.1 (our patched build) on the structure above, with a Gaussian smearing of 0.08 eV and no spin–orbit coupling. Our own script unfolds its orbitals by projecting them on the host's Bloch states. A doped cell's band edge is where most of the weight of the host's edge state has gone, so the dopant's own states may lie in the gap beyond it. Where the dopant splits degenerate states, an edge or valley is the mean of those that fold onto one k-point of the cell. Changes are from the same cell with no dopant, and an edge's own shift is against the mean potential at the cores of the host's atoms beyond the dopant's neighbours. A share on an atom is that of the weight within all the atoms' spheres. Carriers count as free where over half of their orbital (or 35%, if that gives a whole number of them) lies on the host's few states nearest the edge, or nearly all on its nearest dozen, and the edge itself holds some. Two filled orbitals that share one such state evenly count as one. The plane waves reach 430 eV, with the PAW files C_GW, In_d_GW and Si_GW. Levels are from the doped cell's valence edge, and their ranges are over the k-points that were run. The dopant's own are the states with over a quarter of their weight on it, within the energies that were looked at. For these levels, an edge that isn't well defined is taken as the undoped cell's, aligned by the potential at the cores, or, in a cell with no free carriers or partly filled band, as its lowest empty level, if that is higher.", "known_error": "Which of a dopant's carriers are bound, and its own levels, weren't checked against measurements, and one dopant in a cell can't be a mixture of charge states. Mo on 6.25% of In₂O₃'s In sites has no free electrons here in HSE06, though measured Mo-doped films have 2 to 5×10²⁰ cm⁻³. In our tests on F in ZnO and Al in Si, a cutoff of 620 eV with finer grids moved the meta-GGAs' change of gap, Fermi level and mass by at most 1%. For Al in 54 atoms of Si, a finer k-mesh moved HSE06's by 3%, 1% and under 1%. The array's shape matters. For 147 dopants in two shapes of cell, scaled to one concentration, r²SCAN's change of gap differed by a median of 0.012 eV (28% of it), and for one in ten by over 0.04 eV, or more than its own size.", "HSE06, a screened hybrid": {"k_mesh": "2×2×2, through Γ", "spin": "It was started with a moment, and the array's moments are all parallel. An edge's level is the two spins' mean.", "outcome": "The dopant mixes so strongly with the host's valence band that its holes are neither clearly free nor clearly bound, so they are given no number, Fermi level or mass.", "moment_bohr_magnetons": {"in_the_dopant's_sphere": 0.09, "in_its_neighbours'": 0.35}, "undoped_gap_eV": 2.224, "conduction_edge": {"shift_eV": 0.105, "weight_kept_percent": 97, "on_the_dopant_percent": 3.6, "minority_spin_over_majority_eV": 0.005}, "valence_edge": {"note": "It isn't well defined, since the dopant spreads its weight over levels that lie well apart.", "split_in_the_minority_spin_between": [{"shift_eV": -0.268, "weight_percent": 58}, {"shift_eV": 0.686, "weight_percent": 38}]}, "impurity_bands_in_the_gap": [{"spin": "minority", "range_at_its_few_k_points_eV": [0.11, 0.69], "on_the_dopant_percent": 16, "on_its_neighbours_percent": 37, "can_hold_electrons": 2}], "energies_looked_at_eV": [-1.0, 5.8], "notes": ["Its k-mesh is too coarse to give a wide band's mean level or filling, and may part one such band into several entries."]}, "r²SCAN, a meta-GGA": {"k_mesh": "6×6×6, through Γ", "spin": "It was started with a moment, and the array's moments are all parallel. An edge's level is the two spins' mean.", "outcome": "The dopant mixes so strongly with the host's valence band that its holes are neither clearly free nor clearly bound, so they are given no number, Fermi level or mass.", "moment_bohr_magnetons": {"cell": 0.85, "in_the_dopant's_sphere": 0.07, "in_its_neighbours'": 0.28}, "undoped_gap_eV": 1.72, "conduction_edge": {"shift_eV": 0.11, "weight_kept_percent": 96, "on_the_dopant_percent": 3.6, "minority_spin_over_majority_eV": 0.008}, "valence_edge": {"note": "It isn't well defined, since the dopant spreads its weight over levels that lie well apart.", "split_in_the_minority_spin_between": [{"shift_eV": -0.276, "weight_percent": 53}, {"shift_eV": 0.469, "weight_percent": 42}]}, "impurity_bands_in_the_gap": [{"spin": "majority", "mean_eV": 0.08, "range_eV": [-0.1, 0.26], "filled_percent": 95, "on_the_dopant_percent": 12, "on_its_neighbours_percent": 32, "can_hold_electrons": 1}, {"spin": "minority", "mean_eV": 0.22, "range_eV": [-0.06, 0.47], "filled_percent": 54, "on_the_dopant_percent": 15, "on_its_neighbours_percent": 35, "can_hold_electrons": 2}], "energies_looked_at_eV": [-1.0, 5.3]}, "TASK, a meta-GGA made for band gaps": {"k_mesh": "6×6×6, through Γ", "spin": "It was started with a moment, and the array's moments are all parallel. An edge's level is the two spins' mean.", "outcome": "The dopant mixes so strongly with the host's valence band that its holes are neither clearly free nor clearly bound, so they are given no number, Fermi level or mass.", "moment_bohr_magnetons": {"cell": 0.87, "in_the_dopant's_sphere": 0.08, "in_its_neighbours'": 0.3}, "undoped_gap_eV": 1.99, "conduction_edge": {"shift_eV": 0.117, "weight_kept_percent": 96, "on_the_dopant_percent": 3.7, "minority_spin_over_majority_eV": 0.003}, "valence_edge": {"note": "It isn't well defined, since the dopant spreads its weight over levels that lie well apart.", "split_in_the_minority_spin_between": [{"shift_eV": -0.292, "weight_percent": 52}, {"shift_eV": 0.488, "weight_percent": 44}]}, "impurity_bands_in_the_gap": [{"spin": "majority", "mean_eV": 0.08, "range_eV": [-0.11, 0.26], "filled_percent": 96, "on_the_dopant_percent": 12, "on_its_neighbours_percent": 32, "can_hold_electrons": 1}, {"spin": "minority", "mean_eV": 0.23, "range_eV": [-0.06, 0.49], "filled_percent": 54, "on_the_dopant_percent": 15, "on_its_neighbours_percent": 35, "can_hold_electrons": 2}], "energies_looked_at_eV": [-1.0, 5.6]}, "LAK, a meta-GGA made for gaps and bonding": {"k_mesh": "6×6×6, through Γ", "spin": "It was started with a moment, and the array's moments are all parallel. An edge's level is the two spins' mean.", "outcome": "The dopant mixes so strongly with the host's valence band that its holes are neither clearly free nor clearly bound, so they are given no number, Fermi level or mass.", "moment_bohr_magnetons": {"cell": 0.94, "in_the_dopant's_sphere": 0.1, "in_its_neighbours'": 0.32}, "undoped_gap_eV": 2.132, "conduction_edge": {"shift_eV": 0.093, "weight_kept_percent": 97, "on_the_dopant_percent": 3.6, "minority_spin_over_majority_eV": -0.002}, "valence_edge": {"note": "It isn't well defined, since the dopant spreads its weight over levels that lie well apart.", "split_in_the_majority_spin_between": [{"shift_eV": -0.33, "weight_percent": 42}, {"shift_eV": 0.285, "weight_percent": 53}]}, "impurity_bands_in_the_gap": [{"spin": "majority", "mean_eV": 0.11, "range_eV": [-0.07, 0.29], "filled_percent": 98, "on_the_dopant_percent": 13, "on_its_neighbours_percent": 33, "can_hold_electrons": 1}, {"spin": "minority", "mean_eV": 0.29, "range_eV": [0.03, 0.53], "filled_percent": 52, "on_the_dopant_percent": 16, "on_its_neighbours_percent": 36, "can_hold_electrons": 2}], "energies_looked_at_eV": [-1.0, 5.7]}}, "run_times": ["PBEsol relaxation of a doped cell in VASP, 6 runs (64 atoms): 207 to 345 s each on 8 vCPUs (AMD EPYC, Intel Xeon).", "r²SCAN relaxation of a doped cell in VASP, 2 runs (54 to 64 atoms): 795 to 1,056 s each on 16 vCPUs (AMD EPYC).", "r²SCAN relaxation of a doped cell in VASP, 2 runs (64 atoms): 732 to 2,725 s each on 32 vCPUs (AMD EPYC).", "r²SCAN stress of the doped cell in VASP (54 atoms): 1,007 s on 16 vCPUs (AMD EPYC).", "r²SCAN stress of the undoped cell in VASP (54 atoms): 946 s on 16 vCPUs (AMD EPYC).", "r²SCAN bands of the doped cell in VASP (54 atoms): 790 s on 32 vCPUs (AMD EPYC).", "r²SCAN bands of the undoped cell in VASP (54 atoms): 310 s on 32 vCPUs (AMD EPYC).", "r²SCAN bands of the undoped cell with carriers in a uniform background in VASP (54 atoms): 297 s on 32 vCPUs (AMD EPYC).", "TASK bands of the doped cell in VASP (54 atoms): 569 s on 32 vCPUs (AMD EPYC).", "TASK bands of the undoped cell in VASP (54 atoms): 314 s on 32 vCPUs (AMD EPYC).", "TASK bands of the undoped cell with carriers in a uniform background in VASP (54 atoms): 234 s on 32 vCPUs (Intel Xeon).", "LAK bands of the doped cell in VASP (54 atoms): 595 s on 32 vCPUs (AMD EPYC).", "LAK bands of the undoped cell in VASP (54 atoms): 249 s on 32 vCPUs (Intel Xeon).", "HSE06 bands of the doped cell in VASP (54 atoms): 3,020 s on 32 vCPUs (AMD EPYC).", "HSE06 bands of the undoped cell in VASP (54 atoms): 1,638 s on 32 vCPUs (Intel Xeon)."]}